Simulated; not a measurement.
{"formula": "Pd4GaBi5", "space_group": "C2/m", "property": "optical response and colour of a metal", "method": {"name": "r²SCAN", "program": "dft", "known_error": "In our tests on 21 metals, its reflectance near 633 nm missed the measured one by 4 percentage points in the median, but by 19 to 28 in copper, TiN and AuAl₂, and in an earlier test by 38 in VN."}, "notes": ["The spectrum is that of independent particles, without local fields or spin–orbit coupling. The free electrons' damping isn't calculated, but taken as 0.1 eV. The transitions between bands are smeared by 0.1 eV, and their lifetimes, which would smooth peaks and dips, are left out.", "A reflectance is a flat surface's at normal incidence, and the colour is that of its mirror reflection in daylight. They and ε are means over polarisations. The film is free-standing and has that mean ε, and the sunlight is AM1.5G. The sphere is far smaller than the wavelength, and a value for a range is a mean over photon energy.", "The lowest plasmon is taken as the first energy at which ε₁ rises through zero with an ε₂ under 2, or under 5 if that zero is sharp. The strongest peak of energy loss can lie far higher. Over 8 eV ε₁ often grazes zero, so the plasmon can be many eV wide, and another zero could have counted. Its energy hasn't been tested against measurement."], "values": {"unscreened_plasma_energy_of_free_electrons_eV": 4.11, "least_unscreened_plasma_energy_over_polarisations_eV": 2.98, "polarisation_of_plasmon_and_onset": "in the direction in which the crystal conducts best", "lowest_plasmon_eV": 11.48, "interband_onset_eV": null, "reflectance_percent": {"450 nm": 59, "550 nm": 60, "633 nm": 62, "650 nm": 62}, "permittivity_at_633_nm": {"ε1": -7.9, "ε2": 24}, "interband_ε2": {"0.5 eV": 74, "0.75 eV": 51, "1 eV": 43, "1.25 eV": 35, "1.5 eV": 30, "2 eV": 23, "3 eV": 12, "5 eV": 7.1}, "plasmonic_quality_−ε1/ε2_at_633_nm": 0.33, "colour_CIELAB": {"L*": 82, "a*": 0, "b*": 2, "C*": 2}, "sunlight_absorbed_by_an_opaque_piece_percent": 37, "daylight_through_a_10_nm_film_percent": 22, "width_of_hyperbolic_range_eV": 0.0, "absorption_of_a_small_sphere_in_water_um2_per_um3": {"400 to 700 nm": 15, "700 to 1350 nm": 4.6}, "mean_interband_ε2_from_800_to_2500_nm": 44}, "structure": {"cell": {"a": 17.346, "b": 4.269, "c": 6.867, "beta": 109.8}, "sites": [["Pd", "4i", 0.1372, 0, 0.307], ["Pd", "4i", 0.4827, 0, 0.775], ["Ga", "2a", 0, 0, 0], ["Bi", "2c", 0, 0, 0.5], ["Bi", "4i", 0.3127, 0, 0.4135], ["Bi", "4i", 0.3529, 0, 0.9613]], "relaxed_in": "r²SCAN", "starting_structure": "a calculated one from the Alexandria database"}, "ground_state": {"method": "r²SCAN", "program": "dft", "energy_above_hull_meV_per_atom": 80, "magnetic_order": "none"}, "notes_on_the_results": {"notes": ["The free electrons' plasma energy is 4.11 eV (5.1 along b, 4.0 nearly perpendicular to the ab plane and 3.0 at 7° from a). The plasmon is given for light polarised in the direction in which the crystal conducts best. With the transitions between bands, the lowest plasmon lies at 11.48 eV, where that polarisation's ε₁ rises through zero and ε₂, with the free electrons' part, is 1.5.", "For light polarised in the direction in which the crystal conducts best, the ε₂ of the transitions between bands is already over 1 at 0.3 eV, the lowest energy that is looked at, so no onset is given. A clear window, in which it stays under 1 just above the plasmon, is looked for only where the plasmon lies under 5 eV.", "At 633 nm, by axis, ε is −19 + 30i at 4° from c, −3.5 + 23i along b and −1.3 + 20i nearly perpendicular to the bc plane. Depending on the polarisation, the reflectance runs from 55 to 73%, a contrast of 18 points.", "The absorption of a small sphere of it in water has no strong, clear peak between 0.5 and 5 eV, but rises to 74 μm² per μm³ by 5 eV. The sphere's plasmon needs ε₁ near −3.5 and a small ε₂.", "From 1.31 eV to 1.57 eV, ε₁ is negative for one polarisation and positive for another, and that is the widest of several such stretches. But to count as hyperbolic it has to be larger in size than ε₂ in both, and no such range is 0.05 eV wide. Within that stretch it comes nearest at 1.44 eV, where ε is −16 + 45i at 6° from c and 1.4 + 28i nearly perpendicular to the bc plane."]}, "run_times": {"this_property": ["r²SCAN single point with independent-particle optics (10 atoms, 240 k-points, 120-point k-mesh for the optics, 169 bands, k·p interpolation between the k-points): 6.3 min on 4 vCPUs (Intel Xeon)."]}}